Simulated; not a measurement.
{"formula": "CuMg14AlO16", "space_group": "P4/mmm", "property": "elastic stiffness", "method": {"name": "r²SCAN, from the stresses under strains of about 1% with the atoms relaxed, at 0 K", "program": "dft", "known_error": "In our tests of r²SCAN on semiconductors and insulators without moments, the bulk modulus was typically 6% from the measured one (167 crystals), and the shear modulus 4%, mostly too high (57)."}, "notes": ["The constants are the independent ones, in Voigt's notation, with x along a and y in the plane of a and b.", "The first three moduli are a polycrystal's, as Hill's means of Reuss's and Voigt's bounds, and they give the sound speeds and the Debye temperature. The hydrostatic bulk modulus is a single crystal's, in the limit of zero pressure. The minimum conductivity is Cahill's estimate of what vibrations alone would carry in the same solid fully disordered, at high temperature, and isn't the crystal's.", "An elastically stable crystal can still have unstable vibrations.", "The remaining notes are on the crystal's structure and ground state.", "r²SCAN binds monovalent Cu in oxides too weakly against divalent Cu and the metal, by about 0.1 eV for each Cu atom in our test against measurement. So it makes Cu₂O unstable against CuO and Cu, though the real one is stable.", "r²SCAN puts Cu's and Ag's filled d levels too high, so such a compound's gap is typically 0.8 to 1.5 eV too narrow, and can close."], "caution": "The crystal's structure or ground state is in some doubt; see the notes after the results.", "values": {"bulk_modulus_GPa": 167, "shear_modulus_GPa": 121, "young_modulus_GPa": 292, "poisson_ratio": 0.21, "elastically_stable": true, "elastic_constants_GPa": {"C11": 287, "C12": 101, "C13": 106, "C33": 304, "C44": 145, "C66": 138}, "density_g_per_cm3": 3.83, "hydrostatic_bulk_modulus_GPa": 167, "bulk_modulus_bounds_GPa": [167, 167], "shear_modulus_bounds_GPa": [118, 123], "universal_anisotropy_index": 0.21, "bulk_over_shear_modulus": 1.38, "young_moduli_along_x_y_z_GPa": [234, 234, 246], "linear_compressibilities_along_x_y_z_per_TPa": [2.07, 2.07, 1.84], "longitudinal_sound_speed_km_per_s": 9.25, "transverse_sound_speed_km_per_s": 5.61, "mean_sound_speed_km_per_s": 6.2, "debye_temperature_K": 878, "minimum_lattice_thermal_conductivity_W_per_m_K": 2.6}, "structure": {"cell": {"a": 8.441, "c": 4.178}, "sites": [["Cu", "1a", 0, 0, 0], ["Mg", "2f", 0, 0.5, 0], ["Mg", "4j", 0.2447, 0.2447, 0], ["Mg", "4m", 0.2453, 0, 0.5], ["Mg", "4o", 0.2479, 0.5, 0.5], ["Al", "1c", 0.5, 0.5, 0], ["O", "1b", 0, 0, 0.5], ["O", "1d", 0.5, 0.5, 0.5], ["O", "2e", 0, 0.5, 0.5], ["O", "4k", 0.2509, 0.2509, 0.5], ["O", "4l", 0.269, 0, 0], ["O", "4n", 0.2717, 0.5, 0]], "relaxed_in": "r²SCAN", "starting_structure": "a calculated one from the Alexandria database"}, "ground_state": {"method": "r²SCAN", "program": "dft", "energy_above_hull_meV_per_atom": 71, "magnetic_order": "none"}, "notes_on_the_results": {"notes": ["The remaining notes are on the crystal's structure and ground state.", "Another structure of this formula, one from the Materials Project in space group Pmmm, lies 16 meV per atom below the crystal."]}, "run_times": {"this_property": ["r²SCAN relaxation in a fixed cell for the elastic constants, 4 runs (32 atoms, 180 k-points, 4 steps): 27 to 61 s each on 16 vCPUs, summing to 2.9 min."]}}